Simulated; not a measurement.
{"formula": "ZrAl2", "space_group": "P6_3/mmc", "property": "relaxed structure and ground state", "method": {"name": "r²SCAN+D3", "program": "dft", "in_general": "The crystal is relaxed with density functional theory in a plane-wave PAW code, using r²SCAN+D3, with spin. That is r²SCAN, a meta-GGA functional, with the D3(BJ) correction for dispersion forces. DFT starts from a learned potential's guess (PET-MAD or PET-OMat) where that lies near the starting structure, and from the starting structure too where the guess goes far. A few collinear magnetic orders are tried wherever a moment survives, and the relaxation keeps the starting symmetry unless such an order lowers it. All this is at 0 K, for perfectly ordered crystals, without zero-point energy, spin–orbit coupling or a Hubbard U. D3 adds an attraction between pairs of atoms, whose strength goes by their elements and their numbers of neighbours. It is used with Becke–Johnson damping and without its three-body term. D4 has one, but its pair terms differ too, since they depend on charges and have other fitted numbers. In the binding between layers, chains or molecules, that difference outweighed the triples in about half of 38 crystals that we compared. For some elements the pairs' strength can change abruptly with the number of neighbours, which put steps of up to 75 meV per atom in the energies of their measured crystals as we scaled the cells. Such steps turned up with Cr, Mn, Fe, Co, Ni, Ge, Mo, Tc, Ru, Pd, In, Sn, W, Re, Tl and Pb, though seldom with some of them."}, "structure": {"cell": {"a": 5.256, "c": 8.682}, "sites": [["Zr", "4f", "1/3", "2/3", 0.0646], ["Al", "2a", 0, 0, 0], ["Al", "6h", 0.8292, 0.6584, 0.25]], "relaxed_in": "r²SCAN+D3", "starting_structure": "a calculated one from the Materials Project", "before_relaxation": {"space_group": "P6_3/mmc", "cell": {"a": 5.276, "c": 8.739}, "sites": [["Zr", "4f", "1/3", "2/3", 0.0651], ["Al", "2a", 0, 0, 0], ["Al", "6h", 0.8293, 0.6586, 0.25]]}}, "values": {"volume_Å3_per_atom": 17.31, "density_g_per_cm3": 4.64, "formation_energy_eV_per_atom": -0.616, "band_gap_eV": 0.0, "magnetic_order": "none"}, "notes_on_the_results": {"notes": ["Relaxed ZrAl₂: space group P6_3/mmc, 12 atoms in the primitive cell, 17.31 Å³ per atom, 4.64 g/cm³", "Neighbours: Zr has 12 Al (6 at 3.08, 3 at 3.09 and 3 at 3.11 Å) and 4 Zr (1 at 3.22 and 3 at 3.24 Å). Al1 has 6 Al at 2.67 Å and 6 Zr at 3.09 Å [icosahedron]. Al2 has 6 Al (2 at 2.56, 2 at 2.67 and 2 at 2.69 Å) and 6 Zr (4 at 3.08 and 2 at 3.11 Å) [icosahedron].", "Formation energy: −0.616 eV per atom, from ω-Zr (space group P6/mmm; r²SCAN+D3 puts this form 16 meV per atom lower than hcp Zr) and fcc Al (space group Fm-3m).", "Magnetism: no moments. No lower state came from starting with parallel spins.", "Band gap (r²SCAN+D3): none, so it is a metal. The density of states at the Fermi level, averaged over about 0.1 eV, is 0.31 per eV per atom."]}, "run_times": {"this_calculation": ["r²SCAN+D3 single point, 5 runs (12 atoms): from 5 s (196 k-points, light settings) to 16 s (600 k-points) on 4 vCPUs, summing to 59 s.", "r²SCAN+D3 relaxation (12 atoms, 245 k-points, 5 steps): 6 s on 16 vCPUs (AMD EPYC).", "r²SCAN+D3 single point with band energies (12 atoms, 320 k-points, bands at 125 k-points): 5 s on 16 vCPUs (AMD EPYC).", "s-dftd3, D3 dispersion energies at several volumes (12 atoms): 1 s on 4 vCPUs (AMD EPYC).", "Together these used 6.9 vCPU-minutes."]}}